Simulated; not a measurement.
{"formula": "LiBr·H2O", "space_group": "Cmcm", "property": "Seebeck coefficient against doping and temperature", "of": {"carriers": "holes"}, "method": {"name": "Boltzmann equation at a constant relaxation time, on r²SCAN's bands with spin–orbit coupling", "program": "The DFT code and BoltzTraP2 26.3.1", "known_error": "In our only tests with gaps over 1 eV in r²SCAN, on three oxides and TiCoSb, whose gaps reach 2.2 eV, it fell short of all 14 measured coefficients, typically by a third."}, "notes": ["BoltzTraP2 interpolated the bands from 189 k-points that symmetry leaves distinct, and misses further points near the edges by about 1 meV.", "Each mass is that of one parabolic band with as many holes and the same conductivity or Seebeck coefficient.", "The values without an axis are for grains of all orientations side by side.", "While one sign of carrier conducts, the coefficient depends on how the relaxation time changes with energy, and not on its length. The second set of values has scattering in proportion to the density of states, which in doped crystals missed measurements by more, nearly always falling short, and sometimes had the wrong sign.", "Doping only moves the Fermi level in the static crystal's bands, which is crude at 10²¹ per cm³. Phonon drag and polarons are left out, and whether the crystal can be so doped or so heated isn't calculated.", "The remaining notes are on the crystal's structure and ground state.", "The gap in r²SCAN is typically 20 to 30% too narrow, by our tests."], "caution": "Some of these results are doubtful; see the notes after them.", "values": {"net_doping_per_cm3": [1e+18, 1e+19, 1e+20, 1e+21], "seebeck_coefficient_microvolt_per_K": {"300 K": [706, 508, 313, 142], "600 K": [803, 605, 408, 217], "900 K": [848, 650, 452, 256]}, "seebeck_coefficient_with_scattering_by_density_of_states_microvolt_per_K": {"300 K": [633, 435, 242, 79], "600 K": [740, 541, 344, 162], "900 K": [803, 605, 407, 218]}, "seebeck_coefficient_by_axis_microvolt_per_K": {"a": {"300 K": [679, 481, 284, 108], "600 K": [796, 599, 402, 222], "900 K": [891, 693, 496, 309]}, "b": {"300 K": [706, 508, 313, 142], "600 K": [798, 600, 402, 210], "900 K": [837, 639, 440, 244]}, "c": {"300 K": [712, 514, 319, 147], "600 K": [814, 616, 418, 228], "900 K": [861, 662, 464, 269]}}, "conductivity_over_relaxation_time_1e18_per_ohm_m_s": {"300 K": [0.016, 0.16, 1.5, 14], "600 K": [0.012, 0.12, 1.2, 11], "900 K": [0.0098, 0.098, 0.98, 9.4]}, "conductivity_over_relaxation_time_by_axis_1e18_per_ohm_m_s": {"a": {"300 K": [0.0029, 0.029, 0.28, 2.1], "600 K": [0.0018, 0.018, 0.18, 1.6], "900 K": [0.0016, 0.016, 0.16, 1.6]}, "b": {"300 K": [0.029, 0.29, 2.9, 25], "600 K": [0.022, 0.22, 2.2, 20], "900 K": [0.017, 0.17, 1.7, 16]}, "c": {"300 K": [0.015, 0.15, 1.5, 13], "600 K": [0.012, 0.12, 1.2, 11], "900 K": [0.011, 0.1, 1.0, 10]}}, "fermi_level_below_the_valence_band_top_eV": {"300 K": [-0.15, -0.09, -0.03, 0.05], "600 K": [-0.36, -0.24, -0.12, 0.01], "900 K": [-0.59, -0.42, -0.24, -0.05]}, "conductivity_mass_in_electron_masses": {"300 K": [1.8, 1.8, 1.8, 2.1], "600 K": [2.4, 2.4, 2.4, 2.5], "900 K": [2.9, 2.9, 2.9, 3.0]}, "seebeck_mass_in_electron_masses": {"300 K": [5.2, 5.2, 5.2, 5.6], "600 K": [5.5, 5.5, 5.5, 5.6], "900 K": [5.2, 5.2, 5.2, 5.1]}, "highest_power_factor_over_relaxation_time_1e10_W_per_m_K2_s": {"300 K": 27, "600 K": 52, "900 K": 62}, "doping_at_that_power_factor_per_cm3": {"300 K": 1e+21, "600 K": 1e+21, "900 K": 1e+21}, "seebeck_coefficient_at_that_power_factor_microvolt_per_K": {"300 K": 142, "600 K": 217, "900 K": 256}, "gap_of_these_bands_eV": 5.1}, "structure": {"cell": {"a": 8.062, "b": 7.97, "c": 7.898}, "sites": [["Li", "4a", 0, 0, 0], ["Li", "4c", 0, 0.3068, 0.25], ["O", "8f", 0, 0.2573, -0.0013], ["H", "16h", 0.0946, 0.3056, 0.5614], ["Br", "8g", 0.2432, 0.0258, 0.25]], "relaxed_in": "r²SCAN", "starting_structure": "a measured one from the Crystallography Open Database"}, "ground_state": {"method": "r²SCAN", "program": "dft", "energy_above_hull_meV_per_atom": 0, "magnetic_order": "none"}, "notes_on_the_results": {"notes": ["The bands have a gap of 5.10 eV, against a gap of 5.13 eV without spin–orbit coupling.", "Within 0.3 eV of their top, the valence bands have maxima at Γ (one valley), at the zone-boundary point k = (1, 0, 0) (one valley), at Γ (one valley, 0.02 eV lower), at a point near k = (0.69, 0, 0) (2 valleys, 0.08 eV lower) and further off at other points. Here k is in the reciprocal axes of the conventional cell. Valleys with a barrier of under 15 meV between them count as one.", "The highest power factor is sought among the dopings of 10¹⁷ to 10²¹ per cm³ that give the coefficient the carriers' own sign, and leave the Fermi level within 0.5 eV of the gap. At 300, 600 and 900 K it is still rising at one of those limits."]}, "run_times": {"this_property": ["r²SCAN+SOC single point with band energies, 3 runs (20 atoms, 32 k-points): from 12 s (bands at 36 k-points) to 25 s (bands at 146 k-points) on 16 vCPUs (AMD EPYC), summing to 49 s.", "BoltzTraP2, band interpolation and Boltzmann transport (20 atoms, 11 bands, 189 irreducible k-points): 7 s on 4 vCPUs (AMD EPYC).", "BoltzTraP2, band interpolation and search for valleys (20 atoms, 11 bands, 189 irreducible k-points): 3 s on 4 vCPUs (AMD EPYC).", "Together these used 14 vCPU-minutes."]}}